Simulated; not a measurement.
{"material": "amorphous Fe₇₂B₂₀Ta₈", "nominal_atomic_percent": {"B": 20.0, "Fe": 72.0, "Ta": 8.0}, "how_its_cells_were_made": "The learned potential PET-OMat-S 1.0 cooled 4 melts of about 100 atoms (starting temperature 3400 to 4300 K) at 94 to 120 K/ps, with its pressure corrected to DFT's, to 45% of their starting temperature, and then to 300 K in a few ps. VASP, in r²SCAN at one k-point, with collinear spin from a ferromagnetic start, then relaxed each glass's atoms and volume at 0 K. So fast a quench leaves more disorder than a real glass has, and the composition may really crystallise or unmix.", "cell": "Number 2 of 4. One cell's values scatter about the glass's.", "atoms_in_the_cell": {"B": 20, "Fe": 72, "Ta": 8}, "structure": {"method": "A learned potential's quench, relaxed in r²SCAN by VASP.", "cubic_cell_side_angstrom": 10.315, "positions_angstrom": {"B": [[4.22, 5.94, 2.72], [2.34, 0.11, 8.09], [9.39, 4.77, 3.42], [4.7, 2.7, 7.93], [9.12, 2.86, 0.87], [8.1, 8.88, 7.17], [6.12, 1.07, 5.77], [1.5, 2.75, 2.62], [9.6, 0.54, 5.06], [7.4, 3.68, 6.86], [0.11, 9.91, 1.62], [7.25, 7.85, 0.11], [3.48, 4.77, 9.33], [10.21, 1.91, 5.87], [3.57, 3.53, 5.12], [2.59, 8.49, 3.04], [5.48, 1.12, 1.79], [0.37, 6.34, 8.98], [6.62, 9.17, 3.63], [5.29, 2.65, 2.6]], "Fe": [[7.16, 2.4, 1.57], [10.28, 6.39, 4.54], [2.06, 2.23, 4.53], [6.66, 1.0, 3.59], [3.35, 1.59, 6.55], [8.89, 1.7, 9.42], [8.76, 10.12, 3.32], [3.88, 4.48, 6.94], [6.63, 5.36, 6.14], [4.18, 5.49, 0.75], [5.87, 4.57, 2.14], [0.14, 6.19, 6.87], [6.42, 5.86, 10.26], [6.24, 7.58, 5.12], [9.83, 6.44, 2.21], [8.37, 7.01, 6.06], [2.43, 3.58, 0.75], [7.58, 9.81, 5.41], [6.79, 9.65, 1.53], [6.26, 9.92, 7.51], [0.48, 8.48, 3.1], [0.8, 7.88, 0.42], [2.76, 3.08, 8.57], [2.67, 5.54, 5.05], [9.16, 0.38, 7.27], [8.0, 1.95, 5.6], [8.93, 8.53, 1.1], [5.55, 3.06, 6.06], [4.65, 9.64, 2.81], [4.03, 6.82, 8.96], [6.7, 1.97, 7.91], [3.19, 1.57, 2.18], [3.83, 9.05, 7.26], [8.39, 5.24, 7.97], [2.16, 5.71, 7.95], [9.04, 4.33, 5.48], [1.5, 8.07, 8.02], [6.51, 0.89, 10.02], [6.9, 3.44, 3.99], [3.61, 7.73, 1.28], [1.32, 0.13, 6.18], [5.03, 5.17, 4.5], [0.87, 1.72, 7.97], [8.36, 7.92, 3.69], [5.43, 8.68, 9.79], [7.64, 5.7, 3.91], [9.17, 2.95, 7.48], [0.32, 4.23, 1.6], [1.04, 4.4, 3.83], [2.93, 9.04, 9.59], [8.82, 6.33, 10.18], [4.51, 1.79, 4.31], [5.07, 9.74, 5.21], [9.43, 7.87, 8.35], [0.6, 1.74, 1.03], [2.87, 10.13, 4.35], [7.59, 3.66, 9.77], [7.94, 9.52, 9.28], [9.85, 8.79, 5.71], [4.39, 0.75, 8.61], [8.2, 4.62, 1.67], [1.85, 5.86, 0.1], [2.11, 6.38, 2.65], [3.5, 3.95, 2.9], [2.45, 1.26, 9.96], [2.15, 9.82, 1.51], [4.36, 6.79, 6.51], [4.15, 7.56, 3.98], [8.77, 0.71, 1.17], [4.36, 0.05, 0.58], [5.77, 4.53, 8.32], [0.82, 0.61, 3.4]], "Ta": [[0.32, 10.04, 9.5], [9.37, 2.45, 3.34], [6.24, 7.18, 2.22], [1.29, 3.76, 6.4], [0.14, 3.97, 9.4], [4.86, 2.92, 0.14], [6.64, 7.29, 8.08], [1.98, 7.91, 5.41]]}}, "density": {"method": "The volume that VASP's r²SCAN gave after the learned potential's quench.", "known_error": "Against 31 measured amorphous metals it was 3% high on average, and its root-mean-square error in a change was 9%.", "g_per_cm3": 8.6}}